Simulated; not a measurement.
{"formula": "Ag3BiO3", "space_group": "I4_1", "property": "point defect", "of": {"defect": "Cl on O's site", "site": ["O", "8b", 0.0443, 0.2822, 0.6525]}, "method": {"name": "r²SCAN supercell at one k-point, searched from several starting structures in PBEsol, corrected for its size, and set against HSE06's band edges", "program": "VASP 6.6.1, with our DFT code for the band edges and the permittivity, and pydefect 0.10.1 for the correction"}, "notes": ["A charge more negative than −1 would be unusual for this defect, and isn't counted. Its last electrons may be trapped on the host's atoms beside it. Whether a charge more negative than −1 is stable isn't known, since that turns on an energy that this method can't give.", "Only the nearest neighbours are listed, so longer bonds may be left out. In such a compound of Bi, HSE06's gap may be too wide as well as too narrow, and the levels' depths err with it. The edges' error also passes into the formation energies of charged states, and of those with a shallow or localised carrier.", "The remaining notes are on the crystal's structure and ground state.", "r²SCAN puts Cu's and Ag's filled d levels too high, so such a compound's gap is typically 0.8 to 1.5 eV too narrow, and can close."], "caution": "Some of these results are doubtful; see the notes after them.", "values": {"host_band_gap_eV": 2.62, "stable_charges": [1, -1], "further_charges_may_be_stable": true, "transition_levels": [{"charges": "+1/-1", "above_valence_band_eV": 2.01, "below_conduction_band_eV": 0.61}], "formation_energy_with_fermi_level_at_valence_band_top_eV": {"+1": 0.47, "-1": 4.49}, "formation_energy_with_fermi_level_in_mid_gap_eV": 1.78, "growth_for_these_energies": {"chemical_potentials_from_elements_at_0_K_eV": {"Cl": -1.45, "O": -0.5}, "in_equilibrium_with": ["solid Bi₂O₃ from the Materials Project", "solid Ag₅BiO₄ from the Materials Project", "solid Ag₃O from the Materials Project", "solid Bi₂₄O₃₁Cl₁₀ from the Materials Project"]}}, "structure": {"cell": {"a": 14.276, "c": 8.783}, "sites": [["Ag", "8b", 0.0001, 0.2295, 0], ["Ag", "8b", 0.0263, 0.5886, 0.1168], ["Ag", "8b", 0.054, 0.4095, 0.7849], ["Ag", "8b", 0.0595, 0.9169, 0.2253], ["Ag", "8b", 0.1449, 0.1965, 0.7666], ["Ag", "8b", 0.1492, 0.7158, 0.2464], ["Bi", "8b", 0.0986, 0.7783, 0.6299], ["Bi", "8b", 0.0994, 0.2716, 0.3777], ["O", "8b", 0.0376, 0.9075, 0.6637], ["O", "8b", 0.0354, 0.3994, 0.3377], ["O", "8b", 0.0443, 0.2822, 0.6525], ["O", "8b", 0.0429, 0.7945, 0.3617], ["O", "8b", 0.1254, 0.245, 0.1317], ["O", "8b", 0.1277, 0.7558, 0.8762]], "relaxed_in": "r²SCAN", "starting_structure": "a measured one from the Crystallography Open Database"}, "ground_state": {"method": "r²SCAN", "program": "our DFT code", "energy_above_hull_meV_per_atom": 3, "magnetic_order": "none"}, "notes_on_the_results": {"notes": ["Charges from +1 to −3 were calculated, in a supercell of 112 atoms whose images lie 11.0 Å apart. There, at one mean-value k-point, away from Γ, VASP relaxed 22 defect structures with PBEsol, and then, with r²SCAN, the best at each charge that the defect held. A relaxation stops, often at its first step in the second functional, once it is predicted to gain under 4 meV more in the first or 8 meV in the second, and that gain is counted. One that runs out of steps may have up to 50 meV left. The size correction (after Kumagai and Oba) uses a static permittivity of 15.0 to 17.0 by axis. Of three sites it is on the one that is lowest at a charge of +1, by 0.04 and 0.38 eV in PBEsol. Its other charges were started only there, and on another site its levels may differ. Of the six sites that O has, only three were calculated.", "Aligned by the mean electrostatic potential, HSE06's valence-band top lies 0.59 eV below r²SCAN's, and its conduction-band bottom 0.18 eV above r²SCAN's, whose gap is 1.85 eV with the supercell's settings. These values leave out spin–orbit coupling, which narrows the ground state's gap by 0.08 eV. Unless it is said below, a deep level stays put while those edges move, so its depth changes by that edge's shift.", "The level (+1/−1) is where those two charges cross, but the charge 0 may be stable between them, since the search for a trapped electron found only one that has at most a quarter of its orbital on any one atom, and whose depth this method can't give. Such a carrier can still be a small polaron that one atom shares with its neighbours. By r²SCAN or r²SCAN+rVV10, with the self-interaction taken out, most that we examined had over two thirds of their orbital on seven atoms. The charge of −1 may not be stable at all, since the state at a charge of 0 may lie lower.", "At a charge of +1, it has 2 Ag at 2.36 to 2.49 Å and 1 Bi at 2.90 Å, where O had 2 Ag at 2.14 to 2.16 Å and 2 Bi at 2.22 to 2.54 Å (of which 1 Bi is now 2.96 Å away), and lies 0.5 Å off the site, and 2 Ag atoms have moved 0.6 to 0.7 Å away from the defect's site. At a charge of −1, it has 3 Ag at 2.50 to 2.80 Å, 1 Bi at 2.94 Å and 1 O at 3.03 Å, where O had 2 Ag at 2.14 to 2.16 Å and 2 Bi at 2.22 to 2.54 Å (of which 1 Ag is now 3.80 Å away and 1 Bi is now 3.19 Å away), and lies 1.9 Å off the site, and one O atom has moved 0.9 Å away from the defect's site. At a charge of −3, it has 2 Ag at 2.54 to 2.62 Å, 2 Bi at 2.96 to 3.04 Å and 1 O at 3.08 Å, where O had 2 Ag at 2.14 to 2.16 Å, 2 Bi at 2.22 to 2.54 Å and 1 O at 3.23 Å (of which 1 Ag is now 3.56 Å away), and lies 1.6 Å off the site, and one Ag atom has moved 1.1 Å off its site.", "By these energies the crystal can't form from O₂ at 1000 K and 1 bar (−1.10 eV for O), so, of the growths that its competing phases allow, the one that needs the least of that gas is taken, whether or not it is the best. These energies put the crystal 3 meV per atom above its competing phases of other formulas, which is within the functional's error, so it is taken as level with them, which narrows the chemical potentials' range or fixes them.", "The following capture's numbers are only for information, and aren't settled, since the energy of one of its two charges isn't. At a charge of −3 the defect can capture a hole from the valence-band top, which frees 2.27 eV. The atoms then move, by 15.1 amu^½ Å in mass-weighted distance, and give 0.49 eV to phonons, so the emission peaks at 1.78 eV. Of that relaxation, 0.12 eV is the correction for the cell's size, mostly for the ions' polarisation beyond it. The motion and its forces are only those within the cell. By the forces that set off that motion, the phonons' mean energy is 24 meV, and so the Huang–Rhys factor is 20. That makes the band 0.26 eV wide at half its height in the cold, and 0.39 eV at 300 K. The two states' parabolas cross 1.6 eV up, which is the classical barrier to capture without light. Any error in HSE06's gap passes into these energies. This capture is at the level (−2/−3), 2.27 eV above the valence-band top and 0.35 eV below the conduction-band bottom. That isn't among the levels above, since the state at a charge of −2 misses being stable by 0.21 eV where it comes nearest. In that state, with one unpaired electron, it has 3 Ag at 2.51 to 2.81 Å, 1 Bi at 2.90 Å and 1 O at 3.05 Å, where O had 2 Ag at 2.14 to 2.16 Å, 2 Bi at 2.22 to 2.54 Å and 1 O at 3.23 Å (of which 1 Ag is now 3.76 Å away and 1 Bi is now 3.25 Å away), and lies 1.9 Å off the site, and one O atom has moved 1.0 Å away from the defect's site.", "These further numbers aren't settled. A state at a charge of 0 isn't counted, since a carrier might trap itself more deeply. If it is counted, then by r²SCAN's own states, at +1, 0, −1, −2 and −3, the metastable (+1/0) lies 0.37 eV below the conduction-band bottom. At a charge of 0 the search for a trapped electron found one that is bound by 0.47 eV, but only 16% of it lies on its leading atom. The distortion that traps the electron costs 0.40 eV, so that its light would peak at 1.75 eV.", "These numbers aren't settled, and are only for information. With the Fermi level at the valence-band top, the formation energy came out at 7.18 eV at a charge of −2 and 9.45 eV at −3. Counted from the valence-band top, the runs put the level (−1/−3) at 2.48 eV."], "on_the_method": {"known_error": "Twenty donors' levels were 0.15 eV from measured ones on average, but the seven deeper than 0.1 eV were 0.4 off and the worst 1.4; formation energies were 0.5 eV off for Schottky and Frenkel pairs, nearly all in halides, and a like calculation of neutral oxygen vacancies was 0.8 eV off."}}, "run_times": {"this_property": ["Our DFT code, HSE06 single point with band energies (56 atoms, 2×2×2 k-mesh, bands at 2 k-points): 8.8 min on 32 vCPUs (Intel Xeon).", "Our DFT code, r²SCAN single point with band energies (56 atoms, 24 k-points, bands at 4 k-points): 39 s on 16 vCPUs (Intel Xeon).", "Our DFT code, r²SCAN DFPT Γ-point phonons, permittivity and Born charges with their ground state (56 atoms, 3×3×3 k-mesh, further k-points of its own for the field's response): 21 min on 16 vCPUs (Intel Xeon).", "pydefect, finite-size charge corrections, 32 runs: 2 to 6 s each on 4 vCPUs (AMD EPYC), summing to 87 s.", "Its runs, timed or not, include those on the perfect crystal, and any on an element, but not those behind its hull of competing phases."]}}